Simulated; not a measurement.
{"formula": "Na2CuGaF7", "space_group": "C2/c", "property": "band gap", "method": {"name": "HSE06, without phonons or spin–orbit coupling", "program": "dft", "known_error": "In our tests on 44 magnetic insulators of 3d metals, HSE06 missed the measured gap, mostly an edge of absorption, by 0.7 eV on average, and was usually too wide."}, "notes": ["Excitations within a partly filled d shell can absorb light far below this gap.", "Coordinates of k are in the reciprocal axes of the conventional cell.", "The remaining notes are on the crystal's structure and ground state.", "r²SCAN can choose the wrong magnetic order, or give one to a crystal that really has none."], "structure": {"cell": {"a": 12.257, "b": 7.284, "c": 12.824, "beta": 109.76}, "sites": [["Na", "4a", 0, 0, 0], ["Na", "4e", 0, 0.2256, 0.25], ["Na", "8f", 0.2492, 0.4607, 0.256], ["Cu", "4b", 0, 0.5, 0], ["Cu", "4c", 0.25, 0.25, 0], ["Ga", "4d", 0.25, 0.25, 0.5], ["Ga", "4e", 0, 0.7542, 0.25], ["F", "8f", 0.045, 0.0558, 0.673], ["F", "8f", 0.0527, 0.4346, 0.6788], ["F", "8f", 0.0899, 0.3139, 0.4605], ["F", "8f", 0.1229, 0.3254, 0.0454], ["F", "8f", 0.1579, 0.2384, 0.8467], ["F", "8f", 0.2038, 0.023, 0.5387], ["F", "8f", 0.2103, 0.1903, 0.3462]], "relaxed_in": "r²SCAN", "starting_structure": "a calculated one from the Materials Project"}, "values": {"band_gap_eV": 4.66, "gap_type": "indirect", "valence_top_at": "Γ", "conduction_bottom_at": "zone-boundary point k = (0.5, 0.5, 0)", "least_direct_gap_eV": 4.74, "least_direct_gap_at": "Γ", "sizes_of_the_largest_moments_within_atomic_spheres_μB": {"Cu": 0.83}}, "ground_state": {"method": "r²SCAN", "program": "dft", "energy_above_hull_meV_per_atom": 10, "band_gap_eV": 1.21, "magnetic_order": "antiferromagnetic"}, "run_times": {"this_property": ["HSE06 single point with band energies (44 atoms, 15 k-points, bands at 7 k-points, spin-polarised): 89 s on 32 vCPUs (AMD EPYC)."]}}